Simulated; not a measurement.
{"formula": "Ga2O3", "space_group": "C2/m", "property": "point defect", "of": {"defect": "interstitial C"}, "method": {"name": "r²SCAN supercell at one k-point, searched from several starting structures in PBEsol, relaxed in VASP, given its energies by single points in our DFT code, corrected for its size, and set against HSE06's band edges, with VASP's changes of energy in a larger supercell of 160 atoms", "program": "VASP 6.6.1 for the supercells' structures, with our DFT code for their energies, our DFT code for the band edges and the permittivity, and pydefect 0.10.1 for the correction", "known_error": "This sort of defect wasn't checked systematically, but donors' levels deeper than 0.1 eV were 0.4 eV from measured ones on average, and anion vacancies' 0.6 eV; formation energies were 0.5 eV off for Schottky and Frenkel pairs, nearly all in halides, and a like calculation of neutral oxygen vacancies was 0.8 eV off; those tests had no larger supercell. All those tests but the oxygen vacancies' had VASP's energies for the supercells, and not our DFT code's. The cells weren't relaxed again in our DFT code, which would usually change the energies only slightly. A capture's relaxation and emission peak are more sensitive to that."}, "notes": ["Charges from +4 to 0 were calculated, in a supercell of 80 atoms whose images lie 9.5 Å apart. There, at one mean-value k-point, away from Γ, VASP relaxed 43 defect structures with PBEsol, and then, with r²SCAN, the best at each charge that the defect held. A relaxation stops, often at its first step in the second functional, once it is predicted to gain under 4 meV more in the first or 8 meV in the second, and that gain is counted. One that runs out of steps may have up to 50 meV left. The size correction (after Kumagai and Oba) uses a static permittivity of 10.0 to 12.4 by axis.", "The remaining notes are on the crystal's structure and ground state.", "The gap in r²SCAN is typically 20 to 30% too narrow, by our tests."], "caution": "Some of these results are doubtful; see the notes after them.", "structure": {"cell": {"a": 12.255, "b": 3.039, "c": 5.808, "beta": 103.81}, "sites": [["Ga", "4i", 0.0905, 0, 0.2948], ["Ga", "4i", 0.3413, 0, 0.1855], ["O", "4i", 0.1642, 0, 0.6092], ["O", "4i", 0.1733, 0, 0.0635], ["O", "4i", 0.4963, 0, 0.7562]], "relaxed_in": "r²SCAN", "starting_structure": "a measured one from the Crystallography Open Database"}, "values": {"host_band_gap_eV": 4.18, "stable_charges": null, "transition_levels": [{"charges": "+4/+2", "above_valence_band_eV": 2.13, "below_conduction_band_eV": 2.05}, {"charges": "+2/0", "above_valence_band_eV": null, "below_conduction_band_eV": null}], "formation_energy_with_fermi_level_at_valence_band_top_eV": {"+4": -5.37, "+2": -1.12, "+1": null, "0": 5.42}, "formation_energy_with_fermi_level_in_mid_gap_eV": null, "growth_for_these_energies": {"favours_the_defect": "most", "chemical_potentials_from_elements_at_0_K_eV": {"C": 0.0}, "in_equilibrium_with": ["elemental C"]}}, "ground_state": {"method": "r²SCAN", "program": "our DFT code", "energy_above_hull_meV_per_atom": 0, "magnetic_order": "none"}, "notes_on_the_results": {"notes": ["Aligned by the mean electrostatic potential, HSE06's valence-band top lies 0.85 eV below r²SCAN's, and its conduction-band bottom 0.33 eV above r²SCAN's, whose gap is 3.00 eV with the supercell's settings. Unless it is said below, a deep level stays put while those edges move, so its depth changes by that edge's shift.", "The formation energies and levels are from single points in our DFT code with r²SCAN, at the same k-point, on the structures that VASP relaxed: the perfect cell's and the defect's at charges of +4, +3, +2, +1 and 0. The elements' energies are our DFT code's too, as the chemical potentials are. The structures, the spins, the orbitals that decide which states count, the changes in the larger supercell and the relaxation that follows a capture are VASP's. So are r²SCAN's own gap and band edges above, and the energy by which the perfect crystal traps a carrier, which therefore compares only roughly with the energies here.", "With r²SCAN, VASP also relaxed the states that are stable or nearly so in a larger supercell, of 160 atoms whose images lie 12.2 Å apart, and corrected them likewise. That changed their energies by +0.29 eV at +4, +0.11 eV at +3, 0.00 eV at +2, +0.04 eV at +1 and −0.03 eV at 0. The results include those changes, while the structures, the relaxation that follows a capture and any other state's energy are the first cell's. A still larger cell might move (+4/+2) and the formation energy by up to as much again, either way.", "The level (+4/+2) takes more than one electron at once (negative U), and there the charge +3 lies 1.08 eV higher.", "At a charge of +2, it has 2 O at 1.26 to 1.33 Å. At a charge of +4, it has 3 O at 1.25 to 1.33 Å, and one Ga atom has moved 1.3 Å away from it. At a charge of 0, it has 1 O at 1.26 Å, and one O atom has moved 0.9 Å away from it.", "No run was made at a negative charge, since the search stops where PBEsol shows no level of the defect's own for more electrons, so such a state isn't ruled out.", "With the Fermi level at the valence-band top, the formation energy is −2.16 eV at a charge of +3. By these runs that charge is never stable.", "With the Fermi level near enough to the valence-band top its energy is below zero, so it would form until it had pushed the Fermi level back.", "The size correction reaches 2.8 eV in the first supercell, so the energy at a charge of +4 is less sure. Each charge's spin was chosen at a k-point that splits degenerate levels, and in PBEsol unless another came close there, so a higher one may be the true one. Only its likeliest places were calculated, so a lower one may have been missed. Only the nearest neighbours are listed, so longer bonds may be left out. HSE06 often makes so wide a gap too narrow, by a few tenths of an eV or, in the widest, by over 2 eV, so levels may lie further from one edge or both than is given, and one just inside the true gap may be missed. The edges' error also passes into the formation energies of charged states, and of those with a shallow or localised carrier.", "The functionals r²SCAN, HSE06 and DD-RSH-CAM agree that this defect can turn positive (a donor level), and that it is stable at a charge of +4, +2 and 0. A level counts here however deep it is, and needn't dope the crystal. Further charges may be stable in each. Of the levels that can be compared, (+4/+2) differs most: r²SCAN, HSE06 and DD-RSH-CAM put it 51%, 52% and 58% of the way up their gaps, and differ by 7% of the gap. These results aren't independent: each hybrid starts from r²SCAN's structures and spins and tries no other charge, and r²SCAN takes HSE06's band edges. The programs differ too, since r²SCAN's energies are our DFT code's and a hybrid's are VASP's, which can account for part of any disagreement. In r²SCAN, the two programs put this defect's levels up to 0.04 eV apart, or 1.0% of the gap.", "At some charges this defect may be lower with a carrier that traps itself beside it, since such a trap wasn't sought at every charge. So the values that this is likeliest to change aren't given, and the others are for the structures that were found.", "This study doesn't settle the formation energy in mid-gap, so no value is given for it."]}, "run_times": {"this_property": ["Our DFT code, r²SCAN single point, 7 runs: from 14 s (10 atoms, 96 k-points) to 52 s (81 atoms, 1 k-point, spin-polarised, charged cell) on 4 vCPUs (Intel Xeon), summing to 3.9 min.", "Our DFT code, HSE06 single point with band energies (10 atoms, 72 k-points, bands at 5 k-points): 32 s on 16 vCPUs (Intel Xeon).", "Our DFT code, r²SCAN single point with band energies (10 atoms, 200 k-points, bands at 4 k-points): 5 s on 4 vCPUs (Intel Xeon).", "Our DFT code, r²SCAN DFPT Γ-point phonons, permittivity and Born charges with their ground state (10 atoms, 96 k-points, further k-points of its own for the field's response): 20 s on 16 vCPUs (Intel Xeon).", "pydefect, finite-size charge corrections, 39 runs: 1 to 4 s each on 4 vCPUs (AMD EPYC), summing to 77 s.", "Its runs, timed or not, include those on the perfect crystal, and any on an element, but not those behind its hull of competing phases."]}}